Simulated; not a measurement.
{"formula": "ZnTe", "space_group": "F-43m", "property": "sound speeds, the Debye temperature, and rough estimates of the thermal conductivity", "method": {"name": "Christoffel's equation for sound, starting from the crystal as relaxed in r²SCAN+D4", "program": "dft", "run_in": "r²SCAN+D4", "by_quantity": ["Debye temperature, longitudinal speed of sound, transverse speed of sound: r²SCAN+D4, from the elastic constants"], "in_general": "The elastic constants, from strained cells in the ground state's own method, give the speeds and the Debye temperature. Cahill's model gives the conductivity of a glass, and Slack's formula a rough one for the crystal, with no scattering calculated and the anharmonicity guessed from Poisson's ratio. In our test on 51 measured crystals, with r²SCAN's elastic constants, Slack's was typically off by a factor of 2.6, either way. The ground state's own program gives the stresses. Our own scripts fit the elastic constants to them, and apply the published formulas."}, "values": {"longitudinal_sound_speed_of_a_polycrystal_in_km/s": 3.88, "shear_sound_speed_of_a_polycrystal_in_km/s": 2.12, "Debye_mean_of_the_sound_speeds_in_km/s": 2.34, "highest_sound_speed_in_any_direction_in_km/s": 4.13, "lowest_sound_speed_in_any_direction_in_km/s": 1.7, "acoustic_impedance_of_a_polycrystal_in_MRayl": 22.0, "Debye_temperature_from_the_elastic_constants_in_K": 229, "least_lattice_thermal_conductivity_at_300_K_by_Cahill's_model_in_W/(m_K)": 0.47, "lattice_thermal_conductivity_at_300_K_by_Slack's_formula_in_W/(m_K)": 8.0}, "structure": {"cell": {"a": 6.089}, "sites": [["Zn", "4a", 0, 0, 0], ["Te", "4c", 0.25, 0.25, 0.25]], "relaxed_in": "r²SCAN+D4", "starting_structure": "a measured one from the Crystallography Open Database"}, "notes_on_the_results": {"notes": ["Sound, from the elastic constants by the DFT code's r²SCAN+D4: in a polycrystal 3.88 km/s lengthwise and 2.12 in shear, from a bulk modulus of 51.4 GPa, a shear modulus of 25.5 GPa and a density of 5.68 g/cm³. Its acoustic impedance is 22.0 MRayl.", "The three waves' speeds in km/s are 3.59, 2.45 and 2.45 along a. Over all directions they range from 1.70 to 4.13.", "Debye temperature: 229 K, from a mean speed of 2.34 km/s, which is over the single crystal's directions and weights the slowest waves most.", "Cahill's model gives 0.47 W/(m K) at 300 K for the conductivity that its lattice would have as a glass, which is roughly the least that it could have.", "Slack's formula gives 8 W/(m K) at 300 K, for 2 atoms in the primitive cell and a Grüneisen parameter of 1.70, which is only guessed from Poisson's ratio, 0.29. No scattering of phonons was calculated.", "A scan of these strained cells with the program dftd4 found no sharp step in D4."]}, "run_times": {"this_calculation": ["r²SCAN+D4 relaxation in a fixed cell for the elastic constants, 3 runs (2 atoms, 7×7×7 k-mesh): from 3 s (1 step) to 29 s (3 steps) on 4 vCPUs, summing to 41 s.", "dftd4, D4 dispersion coefficients under strain (2 atoms): 1 s on 4 vCPUs (AMD EPYC).", "Together these used 2.8 vCPU-minutes."]}}